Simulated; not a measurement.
{"formula": "Sr2Mn2O5", "space_group": "Pbam", "property": "orbital make-up of the electronic states", "method": {"name": "r²SCAN+U (U = 1.7 eV on Mn), with Löwdin's projections of the states", "program": "our DFT code", "known_error": "In our tests on eleven compounds of Cr to Ni, VASP's U, which acts on other orbitals than our DFT code's, gave the d states 1 to 9 points more of the valence edge, in one made the lowest empty state another band's, and moved the d states' centre up by up to 0.4 eV and the anion's p down by up to 0.6 in the five where those were compared, while another choice of orbitals often changes a share by 10 to 60% of itself."}, "notes": ["Our DFT code projects the states on free atoms' orbitals, made orthogonal by Löwdin's method, and our own script averages over energy, so counts and shares are approximate.", "A shell's centre is the mean energy of the middle 80% of its filled states, over all its element's atoms, and its marks are the means around their 10% and 90% points. Its count includes its share of the bonds, so a formally empty shell has one too.", "What a shell has below the lowest energy that is counted, as in the 2s bands of N, O and F, is left out, so its count can be short.", "Energies are from the valence-band top, and states are counted down to −12 eV. A shell may have gaps between its marks, so its centre is a mean and needn't be a level. Weight in a distant band can pull a mark far out, and the centre too.", "The U lowers the filled states of the shell that it acts on and raises the empty ones, so these figures depend on its size.", "The shares of the highest filled and the lowest empty state are means over any states that are degenerate with them. Those within 0.3 eV can differ, since a flatter band nearby can outweigh that state.", "The rest of the states lies in shells that aren't named, such as most elements' outer s, or in no orbital, as between the atoms. Most metals' empty p shells aren't projected on, so their neighbours' counts and shares take in part of that weight.", "The empty d shell of Sr is projected on for the shares, and not for the counts.", "The d shell of Sr is wide enough to take in part of the neighbours' states, so its weight in the filled states can be too high.", "The remaining notes are on the crystal's structure and ground state.", "In our tests on oxides, the gap in r²SCAN with a U missed measured ones by 0.5 eV on average, and was about as often too wide as too narrow.", "r²SCAN+U can choose the wrong magnetic order, or give one to a crystal that really has none."], "caution": "The crystal's structure or ground state is in some doubt; see the notes after the results.", "structure": {"cell": {"a": 5.518, "b": 10.771, "c": 3.816}, "sites": [["Sr", "4g", 0.2105, 0.1359, 0], ["Mn", "4h", 0.2369, 0.3793, 0.5], ["O", "2b", 0, 0, 0.5], ["O", "4g", 0.2111, 0.3961, 0], ["O", "4h", 0.0318, 0.7276, 0.5]], "relaxed_in": "r²SCAN+U (U = 1.7 eV on Mn)", "starting_structure": "a measured one from the Crystallography Open Database"}, "values": {"filled_shells": {"Mn 3d": {"electrons_per_atom": 5.0, "centre_eV": -3.4, "lower_mark_eV": -5.1, "upper_mark_eV": -0.7}, "O 2p": {"electrons_per_atom": 5.2, "centre_eV": -2.51, "lower_mark_eV": -4.9, "upper_mark_eV": -0.7}}, "shares_within_0.3_eV_of_the_valence_band_top_percent": {"O 2p": 55, "Mn 3d": 36, "Sr 4d": 2, "the rest": 7}, "shares_within_0.3_eV_of_the_conduction_band_bottom_percent": {"Mn 3d": 63, "O 2p": 26, "Sr 4d": 2, "the rest": 9}, "shares_of_the_highest_filled_state_percent": {"O 2p": 50, "Mn 3d": 42, "the rest": 8}, "shares_of_the_lowest_empty_state_percent": {"Mn 3d": 66, "O 2p": 22, "Sr 4d": 2, "the rest": 11}}, "ground_state": {"method": "r²SCAN+U", "program": "our DFT code", "energy_above_hull_meV_per_atom": 0, "magnetic_order": "antiferromagnetic"}, "notes_on_the_results": {"notes": ["The remaining notes are on the crystal's structure and ground state.", "The electrons with a U may settle in several states, and this is the lowest that a search found in this cell."]}, "run_times": {"this_property": ["Our DFT code, r²SCAN+U single point with density of states, 2 runs (36 atoms, 60 k-points, 480-point k-mesh for the density of states, spin-polarised): 2.6 to 2.7 min each on 16 vCPUs.", "Of these, the runs added for the analysis of the shells used 43 vCPU-minutes.", "Of these, the runs added for the analysis of the band edges used 41 vCPU-minutes."]}}